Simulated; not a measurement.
{"series": "On bare amorphous HfO₂, one Hf atom takes one CH₃COO after another", "what_changes": "their number", "about": "These values are gathered from the members' own records, and the series may have further members that aren't given here. A pair of members is compared in the methods that have both. The methods disagree on it if two put it in opposite orders, each by more than any stated margin, and it's otherwise too close to tell if one is within that margin. Signs are counted likewise. A percentage is null where the mean size is within the margin. Agreement between methods doesn't show that they're right.", "quantities": [{"quantity": "the energy to take up the last ligand from its acid, in eV", "methods_and_checks": ["A model of a step in thermal atomic layer etching. Materials and reagents are varied systematically, so this pair needn't be a known or workable etch. Each value is the energy of its equation's right side less the left, so a large positive one is a very unfavourable step. What isn't in square brackets is a gas. Each gas is the one written molecule, though some would condense or form dimers, as those of Al and Ga do strongly. Plane-wave PAW DFT, with no zero-point terms. Learned potentials proposed the structures, r²SCAN+rVV10 converged them, and any other method is a single point on those. RPBE has no dispersion term, so can put a state that dispersion binds, as it does a large adsorbed molecule, far too high. This sort missed our check against whether acetylacetone etches oxide powders continuously, a little or not at all, which tests only an order. Over 9 cases, the energy of an atom's whole removal from one flat face in r²SCAN+rVV10 put 7 of 20 like pairs (35%) in the measured order, where the mark was 75% and chance gives 50%. So these energies alone don't tell which oxides an acid etches. No other acid was tested. Split afterwards, 4 of 6 pairs of one valence were right, but only 3 of the other 14. The likely reason is that these energies lack the entropy of the gas that is used up, and so favour a metal that takes more ligands. With two or more ligands on the atom, one search alone can miss a far lower form. "], "members": [{"member": "1", "note": "[surface] + CH₃COOH → [Hf with 1 CH₃COO, 1 H]. Its own record lists a doubt.", "r²SCAN+rVV10": -2.93, "HSE06-D3(BJ)": -2.85, "rev-vdW-DF2": -2.55, "RPBE": -1.34, "ωB97M-V": -3.08}, {"member": "2", "note": "[Hf with 1 CH₃COO, 1 H] + CH₃COOH → [Hf with 2 CH₃COO, 2 H]. By a learned potential, the surface with 2 CH₃COO on its Hf atom and 2 H on its O atoms is metastable by about 0.2 eV. Its own record lists a doubt.", "r²SCAN+rVV10": -1.95, "HSE06-D3(BJ)": -1.87, "rev-vdW-DF2": -1.58, "RPBE": -0.58, "ωB97M-V": -1.95}, {"member": "3", "note": "[Hf with 2 CH₃COO, 2 H] + CH₃COOH → [Hf with 3 CH₃COO, 3 H]. With 3 CH₃COO, 1 of the surface's own O has changed site. That state's energy includes this, on which the methods can differ much. By a learned potential, the surface with 3 CH₃COO on its Hf atom and 3 H on its O atoms is metastable by about 0.4 eV. Its own record lists a doubt.", "r²SCAN+rVV10": -1.44, "HSE06-D3(BJ)": -1.27, "rev-vdW-DF2": -1.09, "ωB97M-V": -1.43}, {"member": "4", "note": "[Hf with 3 CH₃COO, 3 H] + CH₃COOH → [Hf with 4 CH₃COO, 4 H]. With 3 CH₃COO, 1 of the surface's own O has changed site. That state's energy includes this, on which the methods can differ much. With 4 CH₃COO, 1 of the surface's own O has changed site. That state's energy includes this, on which the methods can differ much. With 4 CH₃COO, a ligand is mainly bonded to a neighbouring Hf atom. By a learned potential, the surface with 4 CH₃COO on its Hf atom and 4 H on its O atoms is metastable by about 0.6 eV. Its own record lists a doubt.", "r²SCAN+rVV10": -1.02, "HSE06-D3(BJ)": -0.92, "ωB97M-V": -1.06}]}]}